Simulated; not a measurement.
{"formula": "KLiReF6", "space_group": "P-31c", "property": "Bader charges", "method": {"name": "r²SCAN, with Bader's analysis of the density", "program": "our DFT code", "known_error": "In our tests on over 100 crystals, our DFT code's and VASP's mean charges of an element differed by 0.01 e in the median, and by about 0.3 e at most, in perchlorates, where our DFT code's match a calculation with all the electrons."}, "notes": ["A Bader charge is not an oxidation state: in a salt it's usually smaller, and in an alloy it also counts how the atoms share the space.", "Our own script averages the atoms' charges, and gives any maximum of the density on a bond between two like atoms of a non-metal or metalloid to those atoms.", "The values leave out spin–orbit coupling.", "The remaining notes are on the crystal's structure and ground state.", "With spin–orbit coupling a gap in r²SCAN is usually too narrow, so it needn't be nearer the real one than the gap without.", "The magnetic orders were compared without spin–orbit coupling, which is strong on Re, and can change which is lowest.", "r²SCAN can choose the wrong magnetic order, or give one to a crystal that really has none."], "caution": "The crystal's structure or ground state is in some doubt; see the notes after the results.", "values": {"mean_charges_e": {"K": 0.92, "Li": 0.92, "Re": 2.52, "F": -0.73}, "mean_basin_volumes_Å3": {"K": 20.2, "Li": 3.0, "Re": 11.7, "F": 15.9}}, "structure": {"cell": {"a": 5.279, "c": 11.569}, "sites": [["K", "2b", 0, 0, 0], ["Li", "2c", "1/3", "2/3", 0.25], ["Re", "2d", "2/3", "1/3", 0.25], ["F", "12i", 0.0113, 0.3693, 0.6566]], "relaxed_in": "r²SCAN", "starting_structure": "a calculated one from the Alexandria database"}, "ground_state": {"method": "r²SCAN", "program": "our DFT code", "energy_above_hull_meV_per_atom": 20, "magnetic_order": "ferromagnetic", "kind_of_order_is_decided_in_this_method": false}, "notes_on_the_results": {"notes": ["The basins leave out 7% of the cell, where the density is under 0.001 electrons per bohr³.", "The remaining notes are on the crystal's structure and ground state.", "The magnetic order is undecided, since the lowest states are too close to rank with confidence.", "Without a U, the gap in r²SCAN of a compound with moments on an open d shell can be several times too narrow."]}, "run_times": {"this_property": ["Our DFT code, r²SCAN single point with Bader charges (18 atoms, 196 k-points, spin-polarised): 14 s on 16 vCPUs (Intel Xeon)."]}}